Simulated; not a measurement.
{"formula": "Mn5Sb4", "space_group": "I4/m", "property": "Bader charges", "method": {"name": "r²SCAN, with Bader's analysis of the density", "program": "our DFT code", "known_error": "In our tests on over 100 crystals, our DFT code's and VASP's mean charges of an element differed by 0.01 e in the median, and by about 0.3 e at most, in perchlorates, where our DFT code's match a calculation with all the electrons."}, "notes": ["Sites are numbered by element in the order of the structure's list, and are given only where an element's atoms differ by 0.05 e or more.", "A Bader charge is not an oxidation state: in a salt it's usually smaller, and in an alloy it also counts how the atoms share the space.", "Our own script averages the atoms' charges, and gives any maximum of the density on a bond between two like atoms of a non-metal or metalloid to those atoms.", "Electrons between the atoms, as in an electride, count as an atom's unless the density has a maximum there.", "The values leave out spin–orbit coupling.", "The remaining notes are on the crystal's structure and ground state.", "r²SCAN can give a metal moments that are too large, or that the real one lacks, and can choose the wrong order.", "r²SCAN's large moments on Mn made several metals' volumes over 5% too large in our tests."], "structure": {"cell": {"a": 10.09, "c": 3.976}, "sites": [["Mn", "2a", 0, 0, 0], ["Mn", "8h", 0.3133, 0.4049, 0], ["Sb", "8h", 0.0798, 0.2654, 0]], "relaxed_in": "r²SCAN", "starting_structure": "a calculated one from the Alexandria database"}, "values": {"mean_charges_e": {"Mn": 0.56, "Sb": -0.7}, "charges_of_unlike_sites_e": {"Mn1": 0.42, "Mn2": 0.59}, "mean_basin_volumes_Å3": {"Mn": 14.0, "Sb": 33.0}}, "ground_state": {"method": "r²SCAN", "program": "our DFT code", "energy_above_hull_meV_per_atom": 68, "magnetic_order": "ferrimagnetic"}, "run_times": {"this_property": ["Our DFT code, r²SCAN single point with Bader charges (9 atoms, 648 k-points, spin-polarised): 40 s on 16 vCPUs (AMD EPYC)."]}}